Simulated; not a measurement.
{"formula": "CrSnTe4", "space_group": "Imma", "property": "orbital make-up of the electronic states", "method": {"name": "r²SCAN+rVV10, with Löwdin's projections of the states", "program": "our DFT code", "known_error": "In our tests on 61 crystals, our DFT code and VASP agreed within 0.05 eV on a centre and 1 point on a share nine times in ten, but another choice of orbitals often changes a share by 10 to 60% of itself, and typically moves a centre by 0.1 eV, or by 0.3 for an early metal's d and 0.7 for a metal's p."}, "notes": ["Our DFT code projects the states on free atoms' orbitals, made orthogonal by Löwdin's method, and our own script averages over energy, so counts and shares are approximate.", "A shell's centre is the mean energy of the middle 80% of its filled states, over all its element's atoms, and its marks are the means around their 10% and 90% points. Its count includes its share of the bonds, so a formally empty shell has one too.", "Energies are from the Fermi level, and states are counted down to −17 eV. A shell may have gaps between its marks, so its centre is a mean and needn't be a level. Weight in a distant band can pull a mark far out, and the centre too.", "Densities of states are of both spins, and are converged to about 5%, except beside narrow peaks and in dips. Those at the Fermi level are averaged over about 0.1 eV, so beside a steep edge they take in its tail.", "The rest of the states lies in shells that aren't named, such as most elements' outer s, or in no orbital, as between the atoms. Most metals' empty p shells aren't projected on, so their neighbours' counts and shares take in part of that weight.", "These states are calculated without spin–orbit coupling, which would split Sn 5p and Te 5p.", "The remaining notes are on the crystal's structure and ground state.", "r²SCAN+rVV10 can give a metal moments that are too large, or that the real one lacks, and can choose the wrong order."], "caution": "The crystal's structure or ground state is in some doubt; see the notes after the results.", "values": {"filled_shells": {"Cr 3d": {"electrons_per_atom": 4.9, "centre_eV": -1.92, "lower_mark_eV": -4.0, "upper_mark_eV": -0.9}, "Sn 5s": {"electrons_per_atom": 1.5, "centre_eV": -7.41, "lower_mark_eV": -11.9, "upper_mark_eV": -3.4}, "Sn 5p": {"electrons_per_atom": 2.3, "centre_eV": null, "lower_mark_eV": null, "upper_mark_eV": -1.3}, "Te 5s": {"electrons_per_atom": 1.8, "centre_eV": -10.88, "lower_mark_eV": -12.0, "upper_mark_eV": -7.0}, "Te 5p": {"electrons_per_atom": 4.3, "centre_eV": -2.37, "lower_mark_eV": -4.8, "upper_mark_eV": -0.5}}, "states_at_the_fermi_level_per_eV_per_atom": 0.42, "mean_states_per_eV_per_atom_in_ranges_from_the_fermi_level": {"−1.5 to 0 eV": 0.83, "−0.3 to 0 eV": 0.59, "0 to 0.3 eV": 0.36, "0 to 1.5 eV": 0.33}, "shares_at_the_fermi_level_percent": {"Te 5p": 85, "Cr 3d": 7, "Sn 5p": 3, "Sn 5s": 2, "Te 5s": 1, "the rest": 2}, "states_at_the_fermi_level_per_eV_per_atom_of_its_element": {"Cr 3d": 0.17, "Sn 5s": 0.06, "Sn 5p": 0.064, "Te 5s": 0.008, "Te 5p": 0.54}}, "structure": {"cell": {"a": 7.559, "b": 8.408, "c": 11.38}, "sites": [["Cr", "4c", 0.25, 0.25, 0.25], ["Sn", "4a", 0, 0, 0], ["Te", "8h", 0, 0.016, 0.2557], ["Te", "8i", 0.2249, 0.25, 0.4883]], "relaxed_in": "r²SCAN+rVV10", "starting_structure": "a calculated one from the Alexandria database"}, "ground_state": {"method": "r²SCAN+rVV10", "program": "our DFT code", "energy_above_hull_meV_per_atom": 46, "magnetic_order": "antiferromagnetic"}, "notes_on_the_results": {"notes": ["Part of Sn 5p lies far down, among the s bands, which pull its lower mark down to −11.2 eV, and can pull its centre too, which comes out at −4.51 eV, so neither is given as a value.", "Within 1.5 eV of the Fermi level the density of states, per eV and atom and averaged over about 0.1 eV, is highest (1.50) at the lower end of that range. Within 1.5 eV of the Fermi level it is lowest (0.26) at +0.50 eV.", "The remaining notes are on the crystal's structure and ground state.", "In its magnetic order, a distortion strains the crystal by up to 1.9%, which is averaged out in the structure that is given."]}, "run_times": {"this_property": ["Our DFT code, r²SCAN+rVV10 single point with density of states (24 atoms, 108 k-points, 500-point k-mesh for the density of states, spin-polarised): 6.3 min on 16 vCPUs (Intel Xeon)."]}}